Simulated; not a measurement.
{"formula": "Cs2HgU3S8", "space_group": "Cm", "property": "band gap", "method": {"name": "HSE06, without phonons or spin–orbit coupling", "program": "dft", "known_error": "We have no test on such magnets, and in our tests on four magnetic dioxides of actinides HSE06 missed the measured gap by 0.3 eV on average."}, "notes": ["HSE06's band edges were sought on its k-mesh, at points where the ground state's bands lie at or near their edges, and where its own levels pointed to a narrower gap. So a place that symmetry doesn't fix is usually taken from those bands, and is only rough.", "HSE06 with spin–orbit coupling isn't set up here for magnets.", "Spin–orbit coupling, which is left out, splits a partly filled f shell, and may change this gap markedly.", "Coordinates of k are in the reciprocal axes of the conventional cell.", "The remaining notes are on the crystal's structure and ground state.", "A partly filled 5f shell has several states in r²SCAN, and a calculation can end in one that is up to 0.1 eV per atom above the lowest, with another gap and another ranking of the magnetic orders. An order of the 5f electrons can distort a crystal far more here than it really does: in our tests it strained a cubic one by 3.5%.", "The ground state's moments on uranium are the spins alone, without the orbital moments that spin–orbit coupling brings. The real moments on uranium, and their order, may be quite different, or they may vanish.", "r²SCAN puts the filled 5f levels of uranium too high and the empty ones too low, which can close a gap, and then makes its magnetic order unreliable.", "r²SCAN+rVV10 can give a metal moments that are too large, or that the real one lacks, and can choose the wrong order."], "caution": "Some of these results are doubtful; see the notes after them.", "structure": {"cell": {"a": 14.039, "b": 7.926, "c": 8.785, "beta": 109.45}, "sites": [["Cs", "2a", 0, 0, 0], ["Cs", "2a", 0.3374, 0, 0.0415], ["Hg", "2a", 0.5569, 0, 0.9148], ["U", "2a", 0.9378, 0, 0.4912], ["U", "4b", 0.1901, 0.2515, 0.497], ["S", "2a", 0.1372, 0, 0.6714], ["S", "2a", 0.2215, 0, 0.3267], ["S", "2a", 0.6631, 0, 0.6709], ["S", "2a", 0.7392, 0, 0.3218], ["S", "4b", 0.3857, 0.2644, 0.654], ["S", "4b", 0.4943, 0.267, 0.3314]], "relaxed_in": "r²SCAN+rVV10", "starting_structure": "a calculated one from the Alexandria database"}, "values": {"band_gap_eV": 1.17, "gap_type": "direct", "valence_top_at": "near k = (0.5, 0.5, −0.33)", "conduction_bottom_at": "near k = (0.5, 0.5, −0.33)", "least_direct_gap_eV": 1.17, "band_gap_with_spin_orbit_eV": null}, "ground_state": {"method": "r²SCAN+rVV10", "program": "dft", "energy_above_hull_meV_per_atom": 102, "band_gap_eV": 0.0, "band_gap_with_spin_orbit_eV": 0.0, "magnetic_order": "ferromagnetic", "kind_of_order_is_decided_in_this_method": false}, "notes_on_the_results": {"notes": ["Both edges belong to the majority spin.", "The valence bands are as high at Γ, to within 0.01 eV.", "The conduction bands are as low at the zone-boundary point k = (0.5, 0.5, 0), to within 0.01 eV.", "HSE06's state is the lower of two that were found with the d or f orbitals filled differently, by 6 meV per atom.", "The structure was relaxed as a metal's, since r²SCAN+rVV10 leaves it no gap.", "The remaining notes are on the crystal's structure and ground state.", "The crystal's relaxation began in space group R3m with 14 atoms in the primitive cell, and didn't keep that symmetry.", "The magnetic order is undecided, since the lowest states are too close to rank with confidence.", "The ground state's bands, in r²SCAN+rVV10, touch or overlap only slightly, and that functional can close a real gap.", "Spin–orbit coupling takes the ground state's density of states at the Fermi level from 0.14 to 0.22 per eV per atom."]}, "run_times": {"this_property": ["HSE06 single point with band energies, 2 runs (14 atoms, 36 k-points, bands at 6 k-points, spin-polarised): 18 to 88 min each on 32 vCPUs (Intel Xeon).", "PBEsol+U single point, 2 runs (14 atoms, 9 k-points, spin-polarised): 49 s to 3.8 min each on 4 vCPUs (Intel Xeon).", "PBEsol+U search for the lowest filling of the orbitals (14 atoms, 9 k-points, spin-polarised, light settings): 11 min on 4 vCPUs (Intel Xeon).", "Together these used 57 vCPU-hours."]}}